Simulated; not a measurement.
{"formula": "Ca3IrO6", "space_group": "P2_1/c", "property": "vacancy", "of": {"defect": "Ca vacancy", "site": ["Ca", "2a", 0, 0, 0], "charge": 0}, "method": {"name": "r²SCAN supercell, relaxed in a fixed cell", "program": "dft", "known_error": "In 25 pure metals the vacancy's energy was 0.3 eV from the measured one on average and up to 1.1 eV off, and five vacancies other than O's in compounds with a gap were 0.2 to 1.1 eV too low; no alloy or metallic compound was checked, and of magnetic compounds only two oxides, whose O vacancies were 0.3 and 0.9 eV too high."}, "notes": ["It is in an antiferromagnetic supercell of 80 atoms that repeats every 11.0 Å.", "In the compound the chemical potential of Ca is at most its element's, and wherever it is lower, the vacancy costs less by as much.", "Only the neutral defect was calculated, though in a crystal with a gap a charged one may cost less.", "An element's sites are numbered in the order in which the structure lists them.", "The values leave out spin–orbit coupling.", "The remaining notes are on the crystal's structure and ground state.", "The magnetic orders were compared without spin–orbit coupling, which is strong on Ir, and can change which is lowest.", "r²SCAN can choose the wrong magnetic order, or give one to a crystal that really has none."], "caution": "Some of these results are doubtful; see the notes after them.", "structure": {"cell": {"a": 5.518, "b": 5.807, "c": 9.688, "beta": 124.67}, "sites": [["Ca", "2a", 0, 0, 0], ["Ca", "4e", 0.2636, 0.0617, 0.7456], ["Ir", "2d", 0.5, 0, 0.5], ["O", "4e", 0.1586, 0.0515, 0.2738], ["O", "4e", 0.2679, 0.6779, 0.0519], ["O", "4e", 0.4003, 0.2235, 0.0694]], "relaxed_in": "r²SCAN", "starting_structure": "a calculated one from the Open Quantum Materials Database"}, "values": {"formation_energy_with_its_atom_put_in_its_element_eV": 8.07, "the_same_with_no_atom_moved_eV": 9.02, "element_as": "fcc Ca (space group Fm-3m)", "change_of_net_moment_muB": null}, "ground_state": {"method": "r²SCAN", "program": "dft", "energy_above_hull_meV_per_atom": 0, "magnetic_order": "antiferromagnetic"}, "notes_on_the_results": {"notes": ["Of the sites that DFT relaxed, the cheapest is Ca1.", "Relaxing moves the nearest atoms: 6 O by 0.07 Å outwards on average.", "It has a net moment of 0.22 μB. This cell's electrons don't divide between the spins in whole numbers, as a lone defect's would, so its moment is unsure. The crystal's gap in r²SCAN is 0.66 eV, and the vacancy leaves 2.0 holes in the valence band or near it.", "Many real oxides, nitrides and halides trap a hole on one or two anions beside a cation's vacancy, and a functional without exact exchange tends to spread it. So such a vacancy's empty levels may lie much deeper in the gap, and nothing here shows that it is a shallow acceptor.", "A learned potential (PET-OMat) gave DFT its first guesses, and found no other low minimum by pushing the atoms around this vacancy. From the undistorted crystal, DFT reached the same energy. 12 further starting structures for DFT, on three of the sites, had a new bond between two of the vacancy's anions. Those gave no clearly lower form. Also relaxed: another Ca1 from its first guess, at the same energy (its largest move is Ca's 0.30 Å); Ca2 from its first guess, 0.32 eV higher (its largest move is O's 0.22 Å); another Ca2, 0.35 eV higher (its largest move is Ca's 0.20 Å); Ca1 from a starting structure with bonded anions, 1.65 eV higher; another Ca1 from a starting structure with bonded anions, 1.66 eV higher; Ca1 from a starting structure with bonded anions, 1.81 eV higher; another Ca1 from a starting structure with bonded anions, 1.81 eV higher; Ca1 from a starting structure with bonded anions, 1.92 eV higher; another Ca1 from a starting structure with bonded anions, 1.92 eV higher; another Ca1 from a starting structure with bonded anions, 1.95 eV higher; Ca1 from a starting structure with bonded anions, 1.95 eV higher; Ca2 from a starting structure with bonded anions, 2.06 eV higher; and 3 more.", "The remaining notes are on the crystal's structure and ground state.", "Without a U, the gap in r²SCAN of a compound with moments on an open d shell can be several times too narrow."]}, "run_times": {"this_property": ["The learned potential PET-OMat, relaxations of a supercell with a vacancy (79 atoms, 4 defect positions): 4.3 min on 16 vCPUs (AMD EPYC).", "r²SCAN relaxation in a fixed cell, 18 runs (12 k-points, spin-polarised): from 37 s (79 atoms, 5 steps) to 5.2 min (79 atoms, 8 steps) on 16 vCPUs, summing to 39 min.", "r²SCAN single point, 13 runs (spin-polarised): from 7 s (40 atoms, 24 k-points) to 3.1 min (79 atoms, 48 k-points) on 16 vCPUs, summing to 14 min.", "Together these used 15 vCPU-hours.", "Its runs, timed or not, include those on the perfect crystal, but not any shared ones behind its element's energy."]}}